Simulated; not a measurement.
{"step": "cyclo[CCCCHCHCH]* → CCHCHCHCC*", "face": "Ru(10-15)", "about": "Part of a network of reactions for the thermal atomic layer deposition of Ru on itself. The slab was cut from the crystal at rev-vdW-DF2's lattice (a = 2.711, c = 4.276 Å), and is 7.2 Å thick, with its lowest 50% of atoms held. It has narrow (0001) terraces, between steps of both close-packed sorts. In rev-vdW-DF2's tests of this slab with Cl, CO and an adatom, a finer k-mesh than the energies' moved an energy of adsorption by up to 0.01 eV (0.6%), a wider cell (where the site was the same) by 0.01 eV (0.6%), and more held layers by 0.13 eV (7.0%), where the percentages are of those energies' mean size.", "method": "Plane-wave PAW DFT in our DFT code. rev-vdW-DF2 made the structures and vibrations, from starts that learned potentials proposed, and r²SCAN+rVV10, optB88-vdW and RPBE are single points on those structures. optB88-vdW is close kin to rev-vdW-DF2, so their agreement shows little, and RPBE has no dispersion, so it binds large fragments too weakly. A star marks what is adsorbed. Each fragment is alone in its cell on a clean face, where a film that grows is crowded and rough. Energies are electronic, with no zero-point energy unless they say so. The slab is Ru80, with its lowest 40 atoms held, in a cell of 1.35 nm² by 25 Å, with a dipole correction. Its k-mesh is 2×2 shifted for structures and 3×3 for energies, which are extrapolated from a Gaussian smearing of 0.2 eV. Each energy had a search for lower electronic states. rev-vdW-DF2's also tested for a magnet, and the other methods have spin only where it found one. Wavenumbers are with the slab held still, so by the reduced mass the stretch of a bond to one of its atoms is too low, by up to about half where that atom is much the lighter. Reactants and products are each at their lowest found, and apart, from runs that aren't among those timed here. Atoms count as bonded within 1.22 times the sum of their covalent radii plus 0.1 Å, and hollows of different stacking aren't told apart.", "search": "The learned potential PET-MAD began 18 scans and 40 guesses with the bonds half made, and refined the lowest, which it also tried at 24 other places. Another learned potential climbed from 32 copies of the lowest tops. A second search began from a low pose of cyclo[CCCCHCHCH]* that DFT had relaxed, and DFT also tried pulling that apart. DFT tried 3 of the lowest paths, and a lower one may exist. Moves between sites and conformers are taken to be faster than the step. One calculator jumped between all these structures, which is the likely cause of any warning on its trajectory's energy.", "known_errors": ["Against 15 barriers of small molecules on Ru, Rh, Ir and NiAl, derived from measurements (three are those of functionals that match molecular beams, one of them RPBE), the mean absolute error was 0.41 eV (46% of the mean size) in rev-vdW-DF2, 0.50 (55%) in r²SCAN+rVV10, 0.35 (39%) in optB88-vdW and 0.16 (18%) in RPBE. On average rev-vdW-DF2 put the 7 from the gas 0.56 eV (77%) too low, the 5 splittings on the surface 0.29 eV (31%) too low and the 3 recombinations 0.28 eV (22%) too high. In rev-vdW-DF2, 29 differences between them of over 0.2 eV (0.87 on average) were 58% off, and 86% had the right sign. So rev-vdW-DF2 missed our pass mark (0.2 eV and 25%, with differences under 50% off and 85% right in sign). RPBE met it. Trends between faces are barely tested. No measured case had a halogen, a precursor or a large ligand, or was on Mo or a silicide.", "A random 162 steps were searched again on PET-MAD alone, about three times as hard and from another seed. In rev-vdW-DF2 its top was over 0.1 eV lower (about 14% of a typical barrier) in 24, and that much higher in 11. Only 10 of the lower ones were converged saddles that lead to the products, and those were at most 0.5 eV lower.", "As a test of the program alone, VASP made r²SCAN+rVV10 single points on the same structures for 1099 steps of smaller fragments without spin. Its barriers differed from our DFT code's by a mean 0.004 eV (0.6% of their mean size), and by at most 0.03."], "outcome": "On the lowest proposed path DFT found no saddle, and its start relaxed straight to the products. The top is no stationary point: DFT relaxed it with its reacting coordinates held where PET-MAD's path was highest, and with springs on any other bond within the adsorbate that was about to part.", "top_above_the_reactants_eV": {"rev-vdW-DF2": 0.5, "r²SCAN+rVV10": 0.52, "optB88-vdW": 0.48, "RPBE": 0.48, "range": "0.04 eV, 8% of their mean size (0.04 eV without RPBE)"}, "reaction_energy_eV": {"rev-vdW-DF2": -1.06, "r²SCAN+rVV10": -1.15, "optB88-vdW": -0.97, "RPBE": -0.9, "range": "0.25 eV, 25% of their mean size (0.18 eV without RPBE)", "signs": "agree"}, "rates": {"about": "By transition-state theory, at kT/h over the highest in free energy of the top and the two sides, with no tunnelling, diffusion or count of equivalent paths. Where two fragments meet, a constant is per site, and is to be multiplied by both coverages. The adsorbate's atoms vibrate harmonically on a rigid slab, with imaginary modes and those under 50 cm⁻¹ raised to that, which understates the entropy of what is loosely bound.", "°C": [200, 300, 400], "forward": {"rev-vdW-DF2_zero_point_change_to_the_top_eV": -0.05, "rev-vdW-DF2_prefactor_over_the_top_at_300_°C_per_s": "4.0e+12", "log10_rate_constant_per_s": {"rev-vdW-DF2": [7.7, 8.6, 9.2], "r²SCAN+rVV10": [7.5, 8.4, 9.1], "optB88-vdW": [8.0, 8.8, 9.4], "RPBE": [7.9, 8.8, 9.4], "range": [0.5, 0.4, 0.3], "range_without_RPBE": [0.5, 0.4, 0.3]}}, "backward": {"rev-vdW-DF2_zero_point_change_to_the_top_eV": 0.0, "rev-vdW-DF2_prefactor_over_the_top_at_300_°C_per_s": "9.9e+12", "log10_rate_constant_per_s": {"rev-vdW-DF2": [-3.6, -0.7, 1.4], "r²SCAN+rVV10": [-4.8, -1.7, 0.5], "optB88-vdW": [-2.4, 0.3, 2.2], "RPBE": [-1.7, 0.9, 2.7], "range": [3.1, 2.6, 2.2], "range_without_RPBE": [2.4, 2.0, 1.7]}}}, "in_rev-vdW-DF2": {"apart": {"cyclo[CCCCHCHCH]*": "C to 3 Ru (×2); C to 2 Ru; C to 1 Ru", "CCHCHCHCC*": "C to 3 Ru (×2); C to 2 Ru; C to 1 Ru (×3)"}, "along_the_path": {"top": {"eV_against_the_top_on_the_structures_mesh": 0.0, "parting_C1–C9_Å": 2.3, "bonded": "C to 3 Ru (×2); C to 2 Ru; C to 1 Ru"}, "after": {"eV_against_the_top_on_the_structures_mesh": -0.8, "parting_C1–C9_Å": 2.78, "bonded": "C to 3 Ru (×2); C to 2 Ru; C to 1 Ru"}}, "at_the_top": {"bonds_to_the_slab_Å": {"C1–Ru(s)": [1.99, 2.08, 2.13], "C2–Ru(s)": [2.04, 2.27], "C3–Ru(s)": [2.28], "C9–Ru(s)": [1.92, 2.12, 2.35]}, "own_bonds_Å": {"C1–C2": 1.41, "C2–C3": 1.43, "C3–H4": 1.09, "C3–C5": 1.43, "C5–H6": 1.09, "C5–C7": 1.38, "C7–H8": 1.1, "C7–C9": 1.42}, "bader_charge_e": -1.1, "bader_charges_e": {"C1": -0.43, "C2": -0.26, "C3": -0.1, "H4": 0.05, "C5": -0.01, "H6": 0.04, "C7": -0.0, "H8": 0.04, "C9": -0.42}, "work_function_eV": {"clean": 4.87, "with_it": 4.56}, "d_band_centre_of_the_bonded_atoms_when_clean_eV": -1.46, "largest_move_of_a_slab_atom_Å": 0.27, "wavenumbers_cm-1": "79i 143 202 258 281 292 355 415 452 486 557 665 701 789 862 908 922 1023 1142 1193 1296 1346 1409 1476 3024 3050 3071", "structure_Å": "C1 0.00 0.00 0.04; C2 1.14 0.09 0.86; C3 1.63 -0.76 1.91; H4 2.43 -0.38 2.55; C5 0.85 -1.84 2.42; H6 1.11 -2.23 3.40; C7 -0.26 -2.37 1.79; H8 -0.87 -3.09 2.34; C9 -0.65 -2.17 0.44; Ru(s) 0.36 -1.59 -1.33; Ru(s) 0.07 1.23 -1.53; Ru(s) -1.96 -0.46 -0.50; Ru(s) 2.70 -1.28 -0.04; Ru(s) 2.36 1.40 -0.12; Ru(s) -1.77 -3.18 -0.74"}}, "notes": ["Another path has a saddle in rev-vdW-DF2, at +0.36 eV from this top."], "run_times": ["a search for a fragment's poses with the learned potential PET-MAD (89 atoms): 1,213 s on 16 vCPUs (Intel Xeon).", "a search for a step's saddles with the learned potential PET-MAD, 2 runs (89 atoms): 1,135 to 1,414 s each on 16 vCPUs (AMD EPYC, Intel Xeon).", "rev-vdW-DF2 search for a saddle and its ends in our DFT code, with the learned potential PET-MAD choosing the steps, 4 runs (89 atoms): 543 to 3,516 s each on 16 vCPUs (AMD EPYC, Intel Xeon).", "rev-vdW-DF2 relaxation of a slab in our DFT code (80 atoms): 45 s on 16 vCPUs (AMD EPYC).", "rev-vdW-DF2 single point on a slab in our DFT code, with a search for lower electronic states, 3 runs (80 to 89 atoms): 31 to 553 s each on 16 vCPUs (AMD EPYC).", "r²SCAN+rVV10 single point on a slab in our DFT code, with a search for lower electronic states, 2 runs (80 to 89 atoms): 170 to 232 s each on 16 vCPUs (AMD EPYC).", "optB88-vdW single point on a slab in our DFT code, with a search for lower electronic states, 2 runs (80 to 89 atoms): 45 to 81 s each on 16 vCPUs (AMD EPYC).", "RPBE single point on a slab in our DFT code, with a search for lower electronic states, 2 runs (80 to 89 atoms): 39 to 53 s each on 16 vCPUs (AMD EPYC).", "searches for saddles and their ends with a learned potential, and not DFT (89 atoms): 21 s on one shared H100.", "rev-vdW-DF2 force constants of an adsorbate by finite differences in our DFT code, 2 runs (89 atoms): 525 to 1,366 s each on 16 vCPUs (AMD EPYC, Intel Xeon)."]}